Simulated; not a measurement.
{"formula": "YHf2Ga9", "space_group": "P4/mmm", "property": "relaxed structure and formation energy", "method": {"name": "r²SCAN", "program": "dft", "known_error": "On alloys and other crystals with few anions or none in our tests, it missed measured formation enthalpies by 0.05 eV per atom and volumes by 1.5% on average. Its competing phases and elements may have used any of our builds. Put on one zero, their energies agreed within 0.13 meV per atom in nine of ten, but about one magnetic run in fifty ended in another state."}, "notes": ["A learned potential took the relaxation's first steps, and DFT finished it. No distortion of lower symmetry was looked for, except any that an order of spins or orbitals brings, so the crystal may be unstable against one.", "The values with spin–orbit coupling rest on a further run, with no atom moved. All the others leave it out.", "The hull is built from a list of measured and predicted phases of these elements, in the same method. Most of those were relaxed by a learned potential and then loosely by DFT, which in a few left the potential's cell as it was.", "In our tests the cohesive energies of 22 transition metals missed by 0.4 eV per atom on average, and a compound carries its elements' errors in proportion.", "The states at the Fermi level are averaged over about 0.1 eV.", "A label such as Ga1 counts that element's sites, in the structure's order.", "The formation energy is relative to hcp Y (ferromagnetic in r²SCAN, unlike the real metal; the moments lower that metal by about 40 meV per Y atom), hcp Hf and α-Ga.", "Our list of phases has no other structure of this formula, so none was compared."], "values": {"formation_energy_eV_per_atom": -0.428, "energy_above_hull_meV_per_atom": 43, "cohesive_energy_eV_per_atom": 3.96, "band_gap_eV": 0.0, "states_at_fermi_level_per_eV_per_atom": 0.3, "unenhanced_sommerfeld_coefficient_mJ_per_K2_per_mol_of_atoms": 0.71, "density_g_per_cm3": 8.48, "volume_Å3_per_atom": 17.52, "magnetic_order": "none", "formation_energy_with_spin_orbit_eV_per_atom": -0.426, "band_gap_with_spin_orbit_eV": 0.0, "states_at_fermi_level_with_spin_orbit_per_eV_per_atom": 0.3, "dimensions_of_bonding": 3, "is_polar": false, "nearest_neighbours_Å": {"Ga–Ga": 2.85, "Hf–Ga": 2.86, "Y–Ga": 2.92}, "neighbours": {"Y": "12 Ga (4 at 2.92 and 8 at 2.99 Å) [cuboctahedron]", "Hf": "12 Ga (4 at 2.86, 4 at 2.89 and 4 at 2.92 Å) [cuboctahedron]", "Ga1": "4 Y at 2.92 Å and 8 Ga at 2.99 Å [cuboctahedron]", "Ga2": "4 Hf at 2.86 Å and 8 Ga (4 at 2.90 and 4 at 2.92 Å) [cuboctahedron]", "Ga3": "8 Ga (4 at 2.85 and 4 at 2.90 Å) and 4 Hf at 2.92 Å [cuboctahedron]", "Ga4": "8 Ga (2 at 2.85, 4 at 2.92 and 2 at 2.99 Å), 2 Hf at 2.89 Å and 2 Y at 2.99 Å [cuboctahedron]"}, "shortest_distances_of_other_pairs_Å": {"Hf–Hf": 3.96}, "lowest_mixture_of_other_formulas": [{"formula": "HfGa3", "space_group": "I4/mmm", "share_of_atoms": 0.667, "formation_energy_eV_per_atom": -0.412, "structure_is_from": "the Materials Project"}, {"formula": "Y3Ga8", "space_group": "C2/m", "share_of_atoms": 0.275, "formation_energy_eV_per_atom": -0.64, "structure_is_by_analogy": true}, {"formula": "YGa6", "space_group": "P4/nbm", "share_of_atoms": 0.058, "formation_energy_eV_per_atom": -0.345, "structure_is_from": "the Materials Project"}], "energy_above_that_mixture_meV_per_atom": 43}, "structure": {"cell": {"a": 4.131, "c": 12.32}, "sites": [["Y", "1a", 0, 0, 0], ["Hf", "2g", 0, 0, 0.3394], ["Ga", "1c", 0.5, 0.5, 0], ["Ga", "2e", 0, 0.5, 0.5], ["Ga", "2h", 0.5, 0.5, 0.335], ["Ga", "4i", 0, 0.5, 0.1751]], "relaxed_in": "r²SCAN", "before_relaxation": {"source": "a calculated one from the Alexandria database", "space_group": "P4/mmm", "cell": {"a": 4.179, "c": 12.415}, "sites": [["Y", "1a", 0, 0, 0], ["Hf", "2g", 0, 0, 0.3394], ["Ga", "1c", 0.5, 0.5, 0], ["Ga", "2e", 0, 0.5, 0.5], ["Ga", "2h", 0.5, 0.5, 0.3359], ["Ga", "4i", 0, 0.5, 0.176]]}}, "notes_on_the_results": {"notes": ["The relaxed crystal is itself among the listed phases, one from Alexandria.", "No lower state came from starting with parallel or opposed spins."]}, "run_times": {"relaxation_and_ground_state": ["The learned potential PET-MAD, first guess at the structure, which DFT may not use (12 atoms): 9 s on 4 vCPUs (Intel Xeon).", "r²SCAN single point, 8 runs: from 9 s (12 atoms, 144 k-points, light settings) to 53 s (24 atoms, 72 k-points, spin-polarised, light settings) on 4 vCPUs, summing to 3.4 min.", "r²SCAN single point, 2 runs: 6 s (12 atoms, 432 k-points) and 13 s (24 atoms, 72 k-points, spin-polarised, light settings) on 16 vCPUs (AMD EPYC).", "r²SCAN relaxation (12 atoms, 243 k-points, 4 steps): 67 s on 4 vCPUs (AMD EPYC 7R43).", "r²SCAN relaxation (12 atoms, 432 k-points, 4 steps): 11 s on 16 vCPUs (AMD EPYC).", "r²SCAN single point with band energies (12 atoms, 200 k-points, bands at 121 k-points): 21 s on 4 vCPUs (AMD EPYC 9R45).", "r²SCAN single point with density of states (12 atoms, 147 k-points, 1,176-point k-mesh for the density of states): 21 s on 4 vCPUs (Intel Xeon 6975P-C).", "r²SCAN+SOC single point with density of states (12 atoms, 147 k-points, 1,176-point k-mesh for the density of states): 96 s on 4 vCPUs (Intel Xeon 6975P-C).", "Together these used 36 vCPU-minutes."]}}